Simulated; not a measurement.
{"formula": "BaBi2O4", "space_group": "R-3m", "property": "band gap", "method": {"name": "HSE06, without phonons or spin–orbit coupling, but for the values that name the coupling", "program": "dft", "known_error": "In our tests on 56 compounds of Tl, Pb or Bi, HSE06 without spin–orbit coupling missed the measured gap by 0.5 eV on average, and was usually too wide."}, "notes": ["HSE06's band edges were sought on its k-mesh, at points where the ground state's bands lie at or near their edges, and where its own levels pointed to a narrower gap. So a place that symmetry doesn't fix is usually taken from those bands, and is only rough.", "The change that spin–orbit coupling makes to the gap is from HSE06 made self-consistent with it.", "In our tests on 16 gaps under 4 eV, HSE06 with the coupling was 0.2 eV narrower than measured on average, and it can be 1 eV narrower in an ionic crystal.", "Coordinates of k are in the reciprocal axes of the conventional cell."], "values": {"band_gap_eV": 3.16, "gap_type": "indirect", "valence_top_at": "near k = (0.33, 0.33, 0.33)", "conduction_bottom_at": "zone-boundary point k = (0, 0.5, 1)", "least_direct_gap_eV": 3.58, "least_direct_gap_at": "zone-boundary point k = (0, 0.5, 1)", "band_gap_with_spin_orbit_eV": 3.01, "least_direct_gap_with_spin_orbit_eV": 3.42}, "structure": {"cell": {"a": 4.024, "c": 30.299}, "sites": [["Ba", "3a", 0, 0, 0], ["Bi", "6c", 0, 0, 0.2242], ["O", "6c", 0, 0, 0.1093], ["O", "6c", 0, 0, 0.2907]], "relaxed_in": "r²SCAN+rVV10", "starting_structure": "a calculated one from the Alexandria database"}, "ground_state": {"method": "r²SCAN+rVV10", "program": "dft", "energy_above_hull_meV_per_atom": 96, "band_gap_eV": 2.53, "band_gap_with_spin_orbit_eV": 2.45, "magnetic_order": "none"}, "notes_on_the_results": {"notes": ["The remaining notes are on the crystal's structure and ground state.", "The crystal lies 96 meV per atom above another structure of this formula, one built by analogy with a form of SrBi₂O₄, in space group C2/m."]}, "run_times": {"this_property": ["HSE06 single point with band energies, 2 runs (7 atoms): 13 s (32 k-points, bands at 1 k-point) and 14 s (100 k-points, bands at 2 k-points) on 16 vCPUs (AMD EPYC).", "HSE06+SOC single point with band energies (7 atoms, 32 k-points, bands at 1 k-point): 48 s on 16 vCPUs (AMD EPYC).", "Together these used 20 vCPU-minutes."]}}